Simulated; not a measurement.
{"material": "amorphous Nb₀.₈Ba₀.₂O₁.₆N₀.₄ on 4H-SiC", "family": "amorphous insulators on GaN and silicon carbide", "design": {"channel": "4H-SiC", "host": "Nb", "guest": "Ba", "share": 0.2, "nitrogen": 0.2}, "what": "one periodic stack of amorphous Nb₀.₈Ba₀.₂O₁.₆N₀.₄ and 4H-SiC(0001), with two interfaces", "formula": "Ba6Nb24C120H24N14O57Si120", "method": "Quenched from the melt with the learned potential PET-MAD, and partly relaxed in r²SCAN with the channel's inner planes held. The barriers use this stack's line-up, HSE06 edges for the channel, and dielectric-dependent PBE0 edges for the vibrating glass. The channel is two mirrored halves, whose backs are capped with hydrogen and face each other across a gap.", "check_against_measurements": {"summary": "Barriers for holes were compared with 18 photoemission values from three groups, mostly of simple oxides on GaN. A change of insulator within one group's values was 0.63 eV off, against 1.03 eV for predicting no change, but among the metal oxides alone it was hardly better than predicting no change. Barriers for electrons failed the same check (1.6 eV off, no better than no change), and oxynitrides, the interface's own dipole and the other properties are unchecked.", "properties": {"barrier for holes": {"bar": "missed, with an error in a change of 0.63 eV, where 0.5 was allowed and predicting no change gives 1.03", "least_change_taken_as_resolved": "0.65 eV"}}, "failed": {"barrier for electrons": "an error in a change of 1.63 eV, against a bar of 0.50 and 1.60 for predicting no change"}}, "known_limit": "Against 12 measured cases on GaN and SiC, ten of this method's conduction edges were within about 0.8 eV, as often high as low. MgO's was about 3 eV too low, and that of an oxide of Al and Ti 1.5 eV too high. So a change in the barrier for electrons between insulators was no better than predicting none.", "caveats": ["By our own rule, a cell is partly crystallised if its cations' strongest Bragg peak is over half a perfect crystal's. Glassy ones have 0.15 to 0.4 of it, and some lie between.", "The hybrid's gaps of these glasses can miss those of real films by about 2 eV either way. Silica's is 9.9 eV against a measured 8.9 (Afanas'ev and Stesmans, 2000), and MgO's barriers on GaN are 2.3 eV for holes and 0.1 for electrons, against a measured 1.2 and 2.8 (Supardan and colleagues, 2019)."], "quench_ps": 13.8, "partly_crystallised": false, "strongest_bragg_peak_of_the_cations": 0.292, "barriers_ev": {"electrons": -0.471, "holes": 1.52}, "r2scan_gap_at_one_k_point_ev": 1.864, "largest_force_left_ev_angstrom": 0.077, "structure_from_learned_potential": {"lattice_angstrom": [[9.228, 5.328, 0.0], [-9.228, 5.328, 0.0], [0.0, 0.0, 46.108]], "sites_fractional": [["Si", 0.0037, 0.5014, 0.594], ["Si", 0.1678, 0.8346, 0.5932], ["Si", 0.0035, 0.0028, 0.5937], ["Si", 0.1649, 0.3332, 0.5949], ["Si", 0.3369, 0.6704, 0.5935], ["Si", 0.3323, 0.1689, 0.5947], ["Si", 0.5003, 0.4979, 0.5959], ["Si", 0.6656, 0.8334, 0.5945], ["Si", 0.5026, 0.0045, 0.5931], ["Si", 0.6636, 0.3336, 0.5952], ["Si", 0.8351, 0.6708, 0.5951], ["Si", 0.8356, 0.1723, 0.5947], ["C", 0.1687, 0.6679, 0.5803], ["C", 0.3345, 0.0027, 0.581], ["C", 0.1675, 0.1689, 0.5802], ["C", 0.3347, 0.501, 0.582], ["C", 0.502, 0.8365, 0.5801], ["C", 0.4993, 0.3336, 0.5806], ["C", 0.6663, 0.6666, 0.5818], ["C", 0.8339, 0.0019, 0.582], ["C", 0.6686, 0.1704, 0.5808], ["C", 0.834, 0.5015, 0.5824], ["C", 0.0007, 0.8348, 0.5801], ["C", 0.0011, 0.3355, 0.5802], ["Si", 0.1668, 0.6666, 0.5395], ["Si", 0.3334, 0.0007, 0.5397], ["Si", 0.1669, 0.1672, 0.5397], ["Si", 0.3336, 0.4998, 0.5403], ["Si", 0.5004, 0.8338, 0.5394], ["Si", 0.4997, 0.3334, 0.5399], ["Si", 0.6664, 0.6664, 0.5403], ["Si", 0.8334, 0.0004, 0.5402], ["Si", 0.6671, 0.1677, 0.5398], ["Si", 0.8332, 0.5002, 0.5404], ["Si", 0.9999, 0.8334, 0.5395], ["Si", 0.0002, 0.3336, 0.5396], ["C", 0.1667, 0.5, 0.5262], ["C", 0.3333, 0.8333, 0.5262], ["C", 0.1667, 1.0, 0.5262], ["C", 0.3333, 0.3333, 0.5262], ["C", 0.5, 0.6667, 0.5262], ["C", 0.5, 0.1667, 0.5262], ["C", 0.6667, 0.5, 0.5262], ["C", 0.8333, 0.8333, 0.5262], ["C", 0.6667, 1.0, 0.5262], ["C", 0.8333, 0.3333, 0.5262], ["C", 0.0, 0.6667, 0.5262], ["C", 0.0, 0.1667, 0.5262], ["Si", 0.1667, 0.5, 0.4851], ["Si", 0.3333, 0.8333, 0.4851], ["Si", 0.1667, 1.0, 0.4851], ["Si", 0.3333, 0.3333, 0.4851], ["Si", 0.5, 0.6667, 0.4851], ["Si", 0.5, 0.1667, 0.4851], ["Si", 0.6667, 0.5, 0.4851], ["Si", 0.8333, 0.8333, 0.4851], ["Si", 0.6667, 1.0, 0.4851], ["Si", 0.8333, 0.3333, 0.4851], ["Si", 0.0, 0.6667, 0.4851], ["Si", 0.0, 0.1667, 0.4851], ["C", 0.1667, 0.6667, 0.4715], ["C", 0.3333, 0.0, 0.4715], ["C", 0.1667, 0.1667, 0.4715], ["C", 0.3333, 0.5, 0.4715], ["C", 0.5, 0.8333, 0.4715], ["C", 0.5, 0.3333, 0.4715], ["C", 0.6667, 0.6667, 0.4715], ["C", 0.8333, 0.0, 0.4715], ["C", 0.6667, 0.1667, 0.4715], ["C", 0.8333, 0.5, 0.4715], ["C", 0.0, 0.8333, 0.4715], ["C", 0.0, 0.3333, 0.4715], ["Si", 0.1667, 0.6667, 0.4305], ["Si", 0.3333, 0.0, 0.4305], ["Si", 0.1667, 0.1667, 0.4305], ["Si", 0.3333, 0.5, 0.4305], ["Si", 0.5, 0.8333, 0.4305], ["Si", 0.5, 0.3333, 0.4305], ["Si", 0.6667, 0.6667, 0.4305], ["Si", 0.8333, 0.0, 0.4305], ["Si", 0.6667, 0.1667, 0.4305], ["Si", 0.8333, 0.5, 0.4305], ["Si", 0.0, 0.8333, 0.4305], ["Si", 0.0, 0.3333, 0.4305], ["C", 1.0, 0.5, 0.417], ["C", 0.1667, 0.8333, 0.417], ["C", 0.0, 0.0, 0.417], ["C", 0.1667, 0.3333, 0.417], ["C", 0.3333, 0.6667, 0.417], ["C", 0.3333, 0.1667, 0.417], ["C", 0.5, 0.5, 0.417], ["C", 0.6667, 0.8333, 0.417], ["C", 0.5, 1.0, 0.417], ["C", 0.6667, 0.3333, 0.417], ["C", 0.8333, 0.6667, 0.417], ["C", 0.8333, 0.1667, 0.417], ["Si", 1.0, 0.5, 0.3759], ["Si", 0.1667, 0.8333, 0.3759], ["Si", 0.0, 0.0, 0.3759], ["Si", 0.1667, 0.3333, 0.3759], ["Si", 0.3333, 0.6667, 0.3759], ["Si", 0.3333, 0.1667, 0.3759], ["Si", 0.5, 0.5, 0.3759], ["Si", 0.6667, 0.8333, 0.3759], ["Si", 0.5, 1.0, 0.3759], ["Si", 0.6667, 0.3333, 0.3759], ["Si", 0.8333, 0.6667, 0.3759], ["Si", 0.8333, 0.1667, 0.3759], ["C", 0.1667, 0.6667, 0.3622], ["C", 0.3333, 0.0, 0.3622], ["C", 0.1667, 0.1667, 0.3622], ["C", 0.3333, 0.5, 0.3622], ["C", 0.5, 0.8333, 0.3622], ["C", 0.5, 0.3333, 0.3622], ["C", 0.6667, 0.6667, 0.3622], ["C", 0.8333, 0.0, 0.3622], ["C", 0.6667, 0.1667, 0.3622], ["C", 0.8333, 0.5, 0.3622], ["C", 0.0, 0.8333, 0.3622], ["C", 0.0, 0.3333, 0.3622], ["H", 0.1667, 0.6667, 0.339], ["H", 0.3333, 0.0, 0.339], ["H", 0.1667, 0.1667, 0.339], ["H", 0.3333, 0.5, 0.339], ["H", 0.5, 0.8333, 0.339], ["H", 0.5, 0.3333, 0.339], ["H", 0.6667, 0.6667, 0.339], ["H", 0.8333, 0.0, 0.339], ["H", 0.6667, 0.1667, 0.339], ["H", 0.8333, 0.5, 0.339], ["H", 0.0, 0.8333, 0.339], ["H", 0.0, 0.3333, 0.339], ["Si", 0.992, 0.4949, 0.003], ["Si", 0.164, 0.8221, 0.999], ["Si", 0.9983, 0.0027, 0.9986], ["Si", 0.1643, 0.3454, 0.9987], ["Si", 0.3379, 0.6691, 0.0016], ["Si", 0.326, 0.1641, 0.9971], ["Si", 0.4989, 0.4987, 0.0002], ["Si", 0.6664, 0.8319, 0.0007], ["Si", 0.4972, 0.0006, 0.0001], ["Si", 0.6636, 0.3299, 0.0006], ["Si", 0.8287, 0.6628, 0.9997], ["Si", 0.8271, 0.1603, 0.9992], ["C", 0.1647, 0.6596, 0.0148], ["C", 0.3279, 0.9969, 0.0125], ["C", 0.1635, 0.1715, 0.0118], ["C", 0.3353, 0.5013, 0.0142], ["C", 0.5023, 0.8366, 0.0139], ["C", 0.4962, 0.3298, 0.0125], ["C", 0.6647, 0.6653, 0.014], ["C", 0.8317, 0.998, 0.0136], ["C", 0.6647, 0.1652, 0.0139], ["C", 0.8276, 0.4981, 0.0147], ["C", 0.9986, 0.8326, 0.0117], ["C", 0.9923, 0.3279, 0.0138], ["Si", 0.1666, 0.6657, 0.0551], ["Si", 0.3321, 0.9997, 0.0538], ["Si", 0.1662, 0.1677, 0.0535], ["Si", 0.3336, 0.4998, 0.0547], ["Si", 0.5007, 0.8342, 0.0548], ["Si", 0.4989, 0.3323, 0.054], ["Si", 0.6664, 0.6665, 0.0547], ["Si", 0.8334, 0.9999, 0.0545], ["Si", 0.6665, 0.1665, 0.0546], ["Si", 0.832, 0.4997, 0.0552], ["Si", 0.0, 0.8337, 0.0537], ["Si", 0.9987, 0.3317, 0.0546], ["C", 0.1667, 0.5, 0.0681], ["C", 0.3333, 0.8333, 0.0681], ["C", 0.1667, 1.0, 0.0681], ["C", 0.3333, 0.3333, 0.0681], ["C", 0.5, 0.6667, 0.0681], ["C", 0.5, 0.1667, 0.0681], ["C", 0.6667, 0.5, 0.0681], ["C", 0.8333, 0.8333, 0.0681], ["C", 0.6667, 1.0, 0.0681], ["C", 0.8333, 0.3333, 0.0681], ["C", 0.0, 0.6667, 0.0681], ["C", 0.0, 0.1667, 0.0681], ["Si", 0.1667, 0.5, 0.1092], ["Si", 0.3333, 0.8333, 0.1092], ["Si", 0.1667, 1.0, 0.1092], ["Si", 0.3333, 0.3333, 0.1092], ["Si", 0.5, 0.6667, 0.1092], ["Si", 0.5, 0.1667, 0.1092], ["Si", 0.6667, 0.5, 0.1092], ["Si", 0.8333, 0.8333, 0.1092], ["Si", 0.6667, 1.0, 0.1092], ["Si", 0.8333, 0.3333, 0.1092], ["Si", 0.0, 0.6667, 0.1092], ["Si", 0.0, 0.1667, 0.1092], ["C", 0.1667, 0.6667, 0.1229], ["C", 0.3333, 0.0, 0.1229], ["C", 0.1667, 0.1667, 0.1229], ["C", 0.3333, 0.5, 0.1229], ["C", 0.5, 0.8333, 0.1229], ["C", 0.5, 0.3333, 0.1229], ["C", 0.6667, 0.6667, 0.1229], ["C", 0.8333, 0.0, 0.1229], ["C", 0.6667, 0.1667, 0.1229], ["C", 0.8333, 0.5, 0.1229], ["C", 0.0, 0.8333, 0.1229], ["C", 0.0, 0.3333, 0.1229], ["Si", 0.1667, 0.6667, 0.1638], ["Si", 0.3333, 0.0, 0.1638], ["Si", 0.1667, 0.1667, 0.1638], ["Si", 0.3333, 0.5, 0.1638], ["Si", 0.5, 0.8333, 0.1638], ["Si", 0.5, 0.3333, 0.1638], ["Si", 0.6667, 0.6667, 0.1638], ["Si", 0.8333, 0.0, 0.1638], ["Si", 0.6667, 0.1667, 0.1638], ["Si", 0.8333, 0.5, 0.1638], ["Si", 0.0, 0.8333, 0.1638], ["Si", 0.0, 0.3333, 0.1638], ["C", 1.0, 0.5, 0.1774], ["C", 0.1667, 0.8333, 0.1774], ["C", 0.0, 0.0, 0.1774], ["C", 0.1667, 0.3333, 0.1774], ["C", 0.3333, 0.6667, 0.1774], ["C", 0.3333, 0.1667, 0.1774], ["C", 0.5, 0.5, 0.1774], ["C", 0.6667, 0.8333, 0.1774], ["C", 0.5, 1.0, 0.1774], ["C", 0.6667, 0.3333, 0.1774], ["C", 0.8333, 0.6667, 0.1774], ["C", 0.8333, 0.1667, 0.1774], ["Si", 1.0, 0.5, 0.2184], ["Si", 0.1667, 0.8333, 0.2184], ["Si", 0.0, 0.0, 0.2184], ["Si", 0.1667, 0.3333, 0.2184], ["Si", 0.3333, 0.6667, 0.2184], ["Si", 0.3333, 0.1667, 0.2184], ["Si", 0.5, 0.5, 0.2184], ["Si", 0.6667, 0.8333, 0.2184], ["Si", 0.5, 1.0, 0.2184], ["Si", 0.6667, 0.3333, 0.2184], ["Si", 0.8333, 0.6667, 0.2184], ["Si", 0.8333, 0.1667, 0.2184], ["C", 0.1667, 0.6667, 0.2321], ["C", 0.3333, 0.0, 0.2321], ["C", 0.1667, 0.1667, 0.2321], ["C", 0.3333, 0.5, 0.2321], ["C", 0.5, 0.8333, 0.2321], ["C", 0.5, 0.3333, 0.2321], ["C", 0.6667, 0.6667, 0.2321], ["C", 0.8333, 0.0, 0.2321], ["C", 0.6667, 0.1667, 0.2321], ["C", 0.8333, 0.5, 0.2321], ["C", 0.0, 0.8333, 0.2321], ["C", 0.0, 0.3333, 0.2321], ["H", 0.1667, 0.6667, 0.2553], ["H", 0.3333, 0.0, 0.2553], ["H", 0.1667, 0.1667, 0.2553], ["H", 0.3333, 0.5, 0.2553], ["H", 0.5, 0.8333, 0.2553], ["H", 0.5, 0.3333, 0.2553], ["H", 0.6667, 0.6667, 0.2553], ["H", 0.8333, 0.0, 0.2553], ["H", 0.6667, 0.1667, 0.2553], ["H", 0.8333, 0.5, 0.2553], ["H", 0.0, 0.8333, 0.2553], ["H", 0.0, 0.3333, 0.2553], ["Nb", 0.1176, 0.1109, 0.7735], ["O", 0.352, 0.6881, 0.9664], ["Nb", 0.8265, 0.4777, 0.936], ["N", 0.5029, 0.6438, 0.9101], ["O", 0.0229, 0.5029, 0.6299], ["O", 0.1715, 0.6333, 0.8581], ["Nb", 0.8087, 0.1748, 0.771], ["O", 0.9617, 0.4025, 0.7867], ["O", 0.8846, 0.563, 0.8683], ["N", 0.3165, 0.9817, 0.8463], ["O", 0.3355, 0.2883, 0.6786], ["O", 0.6592, 0.4805, 0.6865], ["O", 0.4781, 0.1441, 0.9138], ["O", 0.6754, 0.326, 0.9644], ["O", 0.8701, 0.5135, 0.7295], ["Nb", 0.9676, 0.3257, 0.6608], ["O", 0.0201, 0.9505, 0.7522], ["O", 0.0122, 0.6123, 0.9193], ["O", 0.6566, 0.9675, 0.6832], ["O", 0.6447, 0.3307, 0.6306], ["Nb", 0.1857, 0.6663, 0.6574], ["O", 0.506, 0.5102, 0.9644], ["O", 0.5745, 0.3464, 0.7452], ["O", 0.9847, 0.0098, 0.9627], ["O", 0.7379, 0.214, 0.7371], ["Nb", 0.8015, 0.1401, 0.874], ["O", 0.738, 0.9805, 0.7671], ["Ba", 0.2906, 0.3322, 0.9245], ["O", 0.2839, 0.3648, 0.7873], ["N", 0.0163, 0.2144, 0.7649], ["Ba", 0.8099, 0.4936, 0.8134], ["N", 0.1664, 0.4083, 0.9639], ["O", 0.3608, 0.8086, 0.6778], ["O", 0.7269, 0.6921, 0.8514], ["O", 0.8067, 0.6379, 0.9644], ["N", 0.6563, 0.9976, 0.9111], ["Nb", 0.4819, 0.8038, 0.8962], ["O", 0.5132, 0.0102, 0.6292], ["Nb", 0.5343, 0.8839, 0.6545], ["O", 0.3457, 0.6874, 0.6292], ["N", 0.8144, 0.8263, 0.9155], ["O", 0.7021, 0.1762, 0.803], ["O", 0.0201, 0.0024, 0.6293], ["O", 0.3206, 0.7761, 0.9144], ["O", 0.5049, 0.4824, 0.6314], ["O", 0.4524, 0.7951, 0.8562], ["O", 0.8434, 0.1943, 0.6299], ["O", 0.5974, 0.5423, 0.7882], ["Nb", 0.0248, 0.4978, 0.8812], ["O", 0.3007, 0.1718, 0.7569], ["N", 0.9507, 0.3267, 0.8605], ["Nb", 0.512, 0.1011, 0.8263], ["O", 0.6485, 0.8305, 0.6302], ["O", 0.7942, 0.009, 0.8498], ["Nb", 0.6851, 0.3414, 0.7142], ["N", 0.497, 0.2583, 0.8103], ["Nb", 0.6435, 0.6637, 0.9368], ["Nb", 0.1707, 0.5731, 0.9461], ["O", 0.2626, 0.6109, 0.801], ["Ba", 0.6271, 0.796, 0.8101], ["O", 0.6756, 0.8261, 0.9645], ["Ba", 0.2035, 0.9406, 0.9236], ["Nb", 0.6196, 0.1441, 0.9333], ["Ba", 0.2914, 0.0049, 0.7145], ["O", 0.8466, 0.6915, 0.6308], ["Nb", 0.8321, 0.7021, 0.8816], ["O", 0.8111, 0.1376, 0.9635], ["N", 0.0999, 0.7646, 0.8158], ["Nb", 0.1437, 0.4313, 0.7764], ["O", 0.507, 0.0169, 0.9648], ["O", 0.1645, 0.5022, 0.74], ["O", 0.0122, 0.1943, 0.6803], ["O", 0.9752, 0.4943, 0.9672], ["O", 0.3132, 0.1635, 0.9624], ["N", 0.161, 0.8237, 0.6306], ["O", 0.8314, 0.3299, 0.6837], ["Nb", 0.0152, 0.8201, 0.6538], ["O", 0.16, 0.7836, 0.965], ["Nb", 0.5262, 0.3558, 0.6597], ["Nb", 0.8444, 0.004, 0.9339], ["O", 0.1654, 0.7538, 0.7373], ["Nb", 0.127, 0.9258, 0.8373], ["Nb", 0.1639, 0.1823, 0.6561], ["Nb", 0.4632, 0.3546, 0.7798], ["O", 0.1582, 0.482, 0.9091], ["O", 0.7091, 0.5442, 0.9128], ["O", 0.0228, 0.8658, 0.8739], ["O", 0.1016, 0.0587, 0.8137], ["O", 0.4468, 0.9173, 0.8053], ["O", 0.5372, 0.2096, 0.6884], ["Ba", 0.8549, 0.9745, 0.7148], ["O", 0.0811, 0.9848, 0.6804], ["N", 0.1239, 0.5062, 0.6821], ["N", 0.0536, 0.7102, 0.6819], ["N", 0.7975, 0.3202, 0.9143], ["Nb", 0.0607, 0.5921, 0.7178], ["O", 0.327, 0.1757, 0.6303], ["Nb", 0.2749, 0.7594, 0.8253], ["N", 0.1495, 0.3162, 0.632], ["O", 0.9516, 0.1353, 0.9058], ["O", 0.6327, 0.1525, 0.8591]]}, "structure_after_r2scan": {"lattice_angstrom": [[9.228, 5.328, 0.0], [-9.228, 5.328, 0.0], [0.0, 0.0, 46.108]], "sites_fractional": [["Si", 0.0044, 0.5005, 0.5939], ["Si", 0.1681, 0.8337, 0.5931], ["Si", 0.004, 0.0021, 0.5936], ["Si", 0.1653, 0.3325, 0.5947], ["Si", 0.3373, 0.6702, 0.5934], ["Si", 0.3332, 0.1682, 0.5946], ["Si", 0.5015, 0.4978, 0.5959], ["Si", 0.6655, 0.8327, 0.5945], ["Si", 0.5032, 0.0037, 0.5932], ["Si", 0.6641, 0.3325, 0.5951], ["Si", 0.8356, 0.6707, 0.5951], ["Si", 0.8362, 0.1719, 0.5947], ["C", 0.1689, 0.6672, 0.5802], ["C", 0.3351, 0.0021, 0.581], ["C", 0.1682, 0.1682, 0.5801], ["C", 0.3355, 0.5009, 0.5821], ["C", 0.5022, 0.8361, 0.58], ["C", 0.5, 0.3334, 0.5806], ["C", 0.6669, 0.6664, 0.5818], ["C", 0.8343, 0.0014, 0.5821], ["C", 0.669, 0.1696, 0.5808], ["C", 0.8347, 0.5012, 0.5826], ["C", 0.0011, 0.8343, 0.5801], ["C", 0.0016, 0.3348, 0.58], ["Si", 0.1669, 0.6665, 0.5395], ["Si", 0.3336, 0.0006, 0.5398], ["Si", 0.1671, 0.1671, 0.5396], ["Si", 0.3338, 0.4997, 0.5403], ["Si", 0.5004, 0.8338, 0.5394], ["Si", 0.4997, 0.3333, 0.5399], ["Si", 0.6664, 0.6662, 0.5403], ["Si", 0.8334, 0.0003, 0.5402], ["Si", 0.6672, 0.1674, 0.5398], ["Si", 0.8333, 0.5, 0.5404], ["Si", 0.9999, 0.8333, 0.5395], ["Si", 0.0002, 0.3334, 0.5396], ["C", 0.1667, 0.5, 0.5262], ["C", 0.3333, 0.8333, 0.5262], ["C", 0.1667, 1.0, 0.5262], ["C", 0.3333, 0.3333, 0.5262], ["C", 0.5, 0.6667, 0.5262], ["C", 0.5, 0.1667, 0.5262], ["C", 0.6667, 0.5, 0.5262], ["C", 0.8333, 0.8333, 0.5262], ["C", 0.6667, 1.0, 0.5262], ["C", 0.8333, 0.3333, 0.5262], ["C", 0.0, 0.6667, 0.5262], ["C", 0.0, 0.1667, 0.5262], ["Si", 0.1667, 0.5, 0.4851], ["Si", 0.3333, 0.8333, 0.4851], ["Si", 0.1667, 1.0, 0.4851], ["Si", 0.3333, 0.3333, 0.4851], ["Si", 0.5, 0.6667, 0.4851], ["Si", 0.5, 0.1667, 0.4851], ["Si", 0.6667, 0.5, 0.4851], ["Si", 0.8333, 0.8333, 0.4851], ["Si", 0.6667, 1.0, 0.4851], ["Si", 0.8333, 0.3333, 0.4851], ["Si", 0.0, 0.6667, 0.4851], ["Si", 0.0, 0.1667, 0.4851], ["C", 0.1667, 0.6667, 0.4715], ["C", 0.3333, 0.0, 0.4715], ["C", 0.1667, 0.1667, 0.4715], ["C", 0.3333, 0.5, 0.4715], ["C", 0.5, 0.8333, 0.4715], ["C", 0.5, 0.3333, 0.4715], ["C", 0.6667, 0.6667, 0.4715], ["C", 0.8333, 0.0, 0.4715], ["C", 0.6667, 0.1667, 0.4715], ["C", 0.8333, 0.5, 0.4715], ["C", 0.0, 0.8333, 0.4715], ["C", 0.0, 0.3333, 0.4715], ["Si", 0.1667, 0.6667, 0.4305], ["Si", 0.3333, 0.0, 0.4305], ["Si", 0.1667, 0.1667, 0.4305], ["Si", 0.3333, 0.5, 0.4305], ["Si", 0.5, 0.8333, 0.4305], ["Si", 0.5, 0.3333, 0.4305], ["Si", 0.6667, 0.6667, 0.4305], ["Si", 0.8333, 0.0, 0.4305], ["Si", 0.6667, 0.1667, 0.4305], ["Si", 0.8333, 0.5, 0.4305], ["Si", 0.0, 0.8333, 0.4305], ["Si", 0.0, 0.3333, 0.4305], ["C", 1.0, 0.5, 0.417], ["C", 0.1667, 0.8333, 0.417], ["C", 0.0, 0.0, 0.417], ["C", 0.1667, 0.3333, 0.417], ["C", 0.3333, 0.6667, 0.417], ["C", 0.3333, 0.1667, 0.417], ["C", 0.5, 0.5, 0.417], ["C", 0.6667, 0.8333, 0.417], ["C", 0.5, 1.0, 0.417], ["C", 0.6667, 0.3333, 0.417], ["C", 0.8333, 0.6667, 0.417], ["C", 0.8333, 0.1667, 0.417], ["Si", 1.0, 0.5, 0.3759], ["Si", 0.1667, 0.8333, 0.3759], ["Si", 0.0, 0.0, 0.3759], ["Si", 0.1667, 0.3333, 0.3759], ["Si", 0.3333, 0.6667, 0.3759], ["Si", 0.3333, 0.1667, 0.3759], ["Si", 0.5, 0.5, 0.3759], ["Si", 0.6667, 0.8333, 0.3759], ["Si", 0.5, 1.0, 0.3759], ["Si", 0.6667, 0.3333, 0.3759], ["Si", 0.8333, 0.6667, 0.3759], ["Si", 0.8333, 0.1667, 0.3759], ["C", 0.1667, 0.6667, 0.3622], ["C", 0.3333, 0.0, 0.3622], ["C", 0.1667, 0.1667, 0.3622], ["C", 0.3333, 0.5, 0.3622], ["C", 0.5, 0.8333, 0.3622], ["C", 0.5, 0.3333, 0.3622], ["C", 0.6667, 0.6667, 0.3622], ["C", 0.8333, 0.0, 0.3622], ["C", 0.6667, 0.1667, 0.3622], ["C", 0.8333, 0.5, 0.3622], ["C", 0.0, 0.8333, 0.3622], ["C", 0.0, 0.3333, 0.3622], ["H", 0.1667, 0.6667, 0.339], ["H", 0.3333, 0.0, 0.339], ["H", 0.1667, 0.1667, 0.339], ["H", 0.3333, 0.5, 0.339], ["H", 0.5, 0.8333, 0.339], ["H", 0.5, 0.3333, 0.339], ["H", 0.6667, 0.6667, 0.339], ["H", 0.8333, 0.0, 0.339], ["H", 0.6667, 0.1667, 0.339], ["H", 0.8333, 0.5, 0.339], ["H", 0.0, 0.8333, 0.339], ["H", 0.0, 0.3333, 0.339], ["Si", 0.9931, 0.4949, 0.0032], ["Si", 0.1643, 0.8229, 0.9991], ["Si", 0.999, 0.0022, 0.999], ["Si", 0.1651, 0.3432, 0.9989], ["Si", 0.3377, 0.6688, 0.0017], ["Si", 0.3268, 0.164, 0.9973], ["Si", 0.4995, 0.4985, 0.0003], ["Si", 0.6668, 0.8316, 0.0006], ["Si", 0.4975, 0.0011, 1.0], ["Si", 0.6651, 0.33, 0.0006], ["Si", 0.8297, 0.6626, 0.9998], ["Si", 0.8276, 0.1599, 0.9992], ["C", 0.1652, 0.6601, 0.0148], ["C", 0.3285, 0.9971, 0.0125], ["C", 0.1643, 0.1706, 0.012], ["C", 0.3356, 0.5007, 0.0141], ["C", 0.5025, 0.8365, 0.0136], ["C", 0.4973, 0.3298, 0.0124], ["C", 0.6654, 0.6652, 0.0139], ["C", 0.832, 0.9976, 0.0136], ["C", 0.6652, 0.1651, 0.0138], ["C", 0.8289, 0.4981, 0.0146], ["C", 0.9991, 0.8325, 0.0118], ["C", 0.9933, 0.3276, 0.0138], ["Si", 0.1666, 0.6656, 0.0551], ["Si", 0.3322, 0.9996, 0.0538], ["Si", 0.1662, 0.1676, 0.0536], ["Si", 0.3336, 0.4997, 0.0547], ["Si", 0.5007, 0.8342, 0.0547], ["Si", 0.4991, 0.3322, 0.054], ["Si", 0.6665, 0.6665, 0.0547], ["Si", 0.8332, 0.9997, 0.0545], ["Si", 0.6666, 0.1664, 0.0546], ["Si", 0.8321, 0.4996, 0.0551], ["Si", 0.9999, 0.8335, 0.0537], ["Si", 0.9987, 0.3314, 0.0546], ["C", 0.1667, 0.5, 0.0681], ["C", 0.3333, 0.8333, 0.0681], ["C", 0.1667, 1.0, 0.0681], ["C", 0.3333, 0.3333, 0.0681], ["C", 0.5, 0.6667, 0.0681], ["C", 0.5, 0.1667, 0.0681], ["C", 0.6667, 0.5, 0.0681], ["C", 0.8333, 0.8333, 0.0681], ["C", 0.6667, 1.0, 0.0681], ["C", 0.8333, 0.3333, 0.0681], ["C", 0.0, 0.6667, 0.0681], ["C", 0.0, 0.1667, 0.0681], ["Si", 0.1667, 0.5, 0.1092], ["Si", 0.3333, 0.8333, 0.1092], ["Si", 0.1667, 1.0, 0.1092], ["Si", 0.3333, 0.3333, 0.1092], ["Si", 0.5, 0.6667, 0.1092], ["Si", 0.5, 0.1667, 0.1092], ["Si", 0.6667, 0.5, 0.1092], ["Si", 0.8333, 0.8333, 0.1092], ["Si", 0.6667, 1.0, 0.1092], ["Si", 0.8333, 0.3333, 0.1092], ["Si", 0.0, 0.6667, 0.1092], ["Si", 0.0, 0.1667, 0.1092], ["C", 0.1667, 0.6667, 0.1229], ["C", 0.3333, 0.0, 0.1229], ["C", 0.1667, 0.1667, 0.1229], ["C", 0.3333, 0.5, 0.1229], ["C", 0.5, 0.8333, 0.1229], ["C", 0.5, 0.3333, 0.1229], ["C", 0.6667, 0.6667, 0.1229], ["C", 0.8333, 0.0, 0.1229], ["C", 0.6667, 0.1667, 0.1229], ["C", 0.8333, 0.5, 0.1229], ["C", 0.0, 0.8333, 0.1229], ["C", 0.0, 0.3333, 0.1229], ["Si", 0.1667, 0.6667, 0.1638], ["Si", 0.3333, 0.0, 0.1638], ["Si", 0.1667, 0.1667, 0.1638], ["Si", 0.3333, 0.5, 0.1638], ["Si", 0.5, 0.8333, 0.1638], ["Si", 0.5, 0.3333, 0.1638], ["Si", 0.6667, 0.6667, 0.1638], ["Si", 0.8333, 0.0, 0.1638], ["Si", 0.6667, 0.1667, 0.1638], ["Si", 0.8333, 0.5, 0.1638], ["Si", 0.0, 0.8333, 0.1638], ["Si", 0.0, 0.3333, 0.1638], ["C", 1.0, 0.5, 0.1774], ["C", 0.1667, 0.8333, 0.1774], ["C", 0.0, 0.0, 0.1774], ["C", 0.1667, 0.3333, 0.1774], ["C", 0.3333, 0.6667, 0.1774], ["C", 0.3333, 0.1667, 0.1774], ["C", 0.5, 0.5, 0.1774], ["C", 0.6667, 0.8333, 0.1774], ["C", 0.5, 1.0, 0.1774], ["C", 0.6667, 0.3333, 0.1774], ["C", 0.8333, 0.6667, 0.1774], ["C", 0.8333, 0.1667, 0.1774], ["Si", 1.0, 0.5, 0.2184], ["Si", 0.1667, 0.8333, 0.2184], ["Si", 0.0, 0.0, 0.2184], ["Si", 0.1667, 0.3333, 0.2184], ["Si", 0.3333, 0.6667, 0.2184], ["Si", 0.3333, 0.1667, 0.2184], ["Si", 0.5, 0.5, 0.2184], ["Si", 0.6667, 0.8333, 0.2184], ["Si", 0.5, 1.0, 0.2184], ["Si", 0.6667, 0.3333, 0.2184], ["Si", 0.8333, 0.6667, 0.2184], ["Si", 0.8333, 0.1667, 0.2184], ["C", 0.1667, 0.6667, 0.2321], ["C", 0.3333, 0.0, 0.2321], ["C", 0.1667, 0.1667, 0.2321], ["C", 0.3333, 0.5, 0.2321], ["C", 0.5, 0.8333, 0.2321], ["C", 0.5, 0.3333, 0.2321], ["C", 0.6667, 0.6667, 0.2321], ["C", 0.8333, 0.0, 0.2321], ["C", 0.6667, 0.1667, 0.2321], ["C", 0.8333, 0.5, 0.2321], ["C", 0.0, 0.8333, 0.2321], ["C", 0.0, 0.3333, 0.2321], ["H", 0.1667, 0.6667, 0.2553], ["H", 0.3333, 0.0, 0.2553], ["H", 0.1667, 0.1667, 0.2553], ["H", 0.3333, 0.5, 0.2553], ["H", 0.5, 0.8333, 0.2553], ["H", 0.5, 0.3333, 0.2553], ["H", 0.6667, 0.6667, 0.2553], ["H", 0.8333, 0.0, 0.2553], ["H", 0.6667, 0.1667, 0.2553], ["H", 0.8333, 0.5, 0.2553], ["H", 0.0, 0.8333, 0.2553], ["H", 0.0, 0.3333, 0.2553], ["Nb", 0.1286, 0.1137, 0.7728], ["O", 0.3486, 0.6838, 0.9662], ["Nb", 0.8311, 0.4796, 0.9363], ["N", 0.5046, 0.642, 0.9107], ["O", 0.0269, 0.5017, 0.6298], ["O", 0.1765, 0.6278, 0.8576], ["Nb", 0.8191, 0.1777, 0.7713], ["O", 0.9691, 0.3983, 0.787], ["O", 0.8932, 0.5678, 0.8685], ["N", 0.3216, 0.9746, 0.8462], ["O", 0.3405, 0.2902, 0.6784], ["O", 0.6639, 0.4759, 0.6862], ["O", 0.4842, 0.1512, 0.914], ["O", 0.6799, 0.328, 0.9643], ["O", 0.8719, 0.5101, 0.7291], ["Nb", 0.9735, 0.3268, 0.6602], ["O", 0.0347, 0.9563, 0.7504], ["O", 0.0164, 0.6108, 0.9193], ["O", 0.6579, 0.9656, 0.6827], ["O", 0.6457, 0.3273, 0.6306], ["Nb", 0.1873, 0.6657, 0.6574], ["O", 0.5083, 0.5104, 0.9643], ["O", 0.5841, 0.3404, 0.7455], ["O", 0.9865, 0.0109, 0.963], ["O", 0.7492, 0.2101, 0.7363], ["Nb", 0.806, 0.1402, 0.8747], ["O", 0.7502, 0.9839, 0.7687], ["Ba", 0.3035, 0.3333, 0.924], ["O", 0.2932, 0.3659, 0.7862], ["N", 0.0252, 0.2156, 0.7643], ["Ba", 0.8144, 0.4866, 0.8145], ["N", 0.1667, 0.4005, 0.9634], ["O", 0.3611, 0.8082, 0.6778], ["O", 0.7317, 0.6934, 0.8518], ["O", 0.8091, 0.6374, 0.9644], ["N", 0.6583, 0.9976, 0.9111], ["Nb", 0.4873, 0.8032, 0.8963], ["O", 0.5136, 0.0093, 0.6291], ["Nb", 0.5345, 0.8824, 0.6541], ["O", 0.3458, 0.6882, 0.6291], ["N", 0.8178, 0.8275, 0.9155], ["O", 0.7069, 0.1779, 0.8028], ["O", 0.0226, 0.0017, 0.6293], ["O", 0.3247, 0.7765, 0.9131], ["O", 0.5076, 0.4823, 0.6316], ["O", 0.4569, 0.7918, 0.8562], ["O", 0.8454, 0.1946, 0.6299], ["O", 0.6078, 0.5416, 0.7875], ["Nb", 0.0274, 0.496, 0.8814], ["O", 0.3117, 0.1739, 0.7563], ["N", 0.9499, 0.3268, 0.8599], ["Nb", 0.5203, 0.0994, 0.8261], ["O", 0.6479, 0.8282, 0.63], ["O", 0.7968, 0.0092, 0.8502], ["Nb", 0.6906, 0.3348, 0.7138], ["N", 0.4996, 0.255, 0.8105], ["Nb", 0.6464, 0.6625, 0.9373], ["Nb", 0.1709, 0.5631, 0.9462], ["O", 0.2718, 0.6129, 0.8006], ["Ba", 0.6268, 0.7907, 0.8108], ["O", 0.677, 0.826, 0.9641], ["Ba", 0.212, 0.9421, 0.9244], ["Nb", 0.6234, 0.1449, 0.9334], ["Ba", 0.2929, 0.0003, 0.7143], ["O", 0.8476, 0.6918, 0.6307], ["Nb", 0.8382, 0.706, 0.882], ["O", 0.8103, 0.1365, 0.9634], ["N", 0.1008, 0.7597, 0.8167], ["Nb", 0.1546, 0.4358, 0.7763], ["O", 0.5063, 0.0171, 0.9646], ["O", 0.1717, 0.5044, 0.74], ["O", 0.0197, 0.1973, 0.6804], ["O", 0.9792, 0.4922, 0.9673], ["O", 0.3143, 0.1641, 0.9625], ["N", 0.1616, 0.8227, 0.6304], ["O", 0.8367, 0.3298, 0.6833], ["Nb", 0.0172, 0.8185, 0.6536], ["O", 0.1587, 0.7855, 0.9651], ["Nb", 0.5293, 0.3551, 0.6594], ["Nb", 0.8471, 0.0037, 0.9345], ["O", 0.1688, 0.7503, 0.7375], ["Nb", 0.1323, 0.9235, 0.8373], ["Nb", 0.1673, 0.1815, 0.6562], ["Nb", 0.4721, 0.354, 0.7795], ["O", 0.1604, 0.4782, 0.9087], ["O", 0.7132, 0.5454, 0.9128], ["O", 0.0297, 0.8696, 0.8742], ["O", 0.1085, 0.0542, 0.8127], ["O", 0.4552, 0.9153, 0.8056], ["O", 0.5407, 0.2063, 0.6881], ["Ba", 0.8606, 0.9811, 0.715], ["O", 0.0878, 0.9868, 0.6799], ["N", 0.1318, 0.507, 0.682], ["N", 0.0521, 0.707, 0.682], ["N", 0.8013, 0.3214, 0.9142], ["Nb", 0.0635, 0.5908, 0.7174], ["O", 0.3286, 0.174, 0.6304], ["Nb", 0.2797, 0.7599, 0.8261], ["N", 0.1509, 0.3136, 0.6318], ["O", 0.9517, 0.1347, 0.9059], ["O", 0.6352, 0.152, 0.8593]]}, "definitions": "The barrier for holes is the channel's valence edge less the insulator's, and that for electrons is the insulator's conduction edge less the channel's. By our own rule, the glass's valence edge passes over one filled level for every 20 anions, which in oxides usually puts it 0.2 to 0.7 eV under the highest, and with nitrogen can put it further. Its conduction edge passes over up to as many empty levels that are spread over fewer than ten atoms.", "run_times": ["r²SCAN and HSE06 on the channel's crystal (8 atoms): 8 s on 16 vCPUs (Intel Xeon).", "melt, quench and vibrations of the glass with PET-MAD, 6 runs (105 atoms): 2,653 to 2,904 s each on 4 vCPUs (AMD EPYC).", "r²SCAN relaxation of the glass in the DFT code, 6 runs (105 atoms): 193 to 1,558 s each on 16 vCPUs (AMD EPYC, Intel Xeon).", "levels of the glass in the DFT code, once with HSE06 and twice with dielectric-dependent PBE0, 6 runs (105 atoms): 345 to 548 s each on 16 vCPUs (AMD EPYC, Intel Xeon).", "melt and quench of the insulator on the channel with PET-MAD, 10 runs (269 atoms): 1,257 to 3,657 s each on 16 vCPUs (AMD EPYC).", "r²SCAN relaxation of the stack in the DFT code, 10 runs (365 atoms): 200 to 943 s each on 16 vCPUs (AMD EPYC, Intel Xeon)."]}